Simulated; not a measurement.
{"formula": "Ca2Pd", "space_group": "Pnma", "property": "optical response and colour of a metal", "method": {"name": "r²SCAN", "program": "dft", "known_error": "In our tests on 21 metals, its reflectance near 633 nm missed the measured one by 4 percentage points in the median, but by 19 to 28 in copper, TiN and AuAl₂, and in an earlier test by 38 in VN."}, "notes": ["The spectrum is that of independent particles, without local fields or spin–orbit coupling. The free electrons' damping isn't calculated, but taken as 0.1 eV. The transitions between bands are smeared by 0.1 eV, and their lifetimes, which would smooth peaks and dips, are left out.", "A reflectance is a flat surface's at normal incidence, and the colour is that of its mirror reflection in daylight. They and ε are means over polarisations. The film is free-standing and has that mean ε, and the sunlight is AM1.5G. The sphere is far smaller than the wavelength, and a value for a range is a mean over photon energy.", "The lowest plasmon is taken as the first energy at which ε₁ rises through zero with an ε₂ under 2, or under 5 if that zero is sharp. The strongest peak of energy loss can lie far higher. Over 8 eV ε₁ often grazes zero, so the plasmon can be many eV wide, and another zero could have counted. Its energy hasn't been tested against measurement."], "caution": "The crystal's structure or ground state is in some doubt; see the notes after the results.", "structure": {"cell": {"a": 7.784, "b": 4.526, "c": 9.234}, "sites": [["Ca", "4c", 0.0212, 0.25, 0.1677], ["Ca", "4c", 0.1484, 0.25, 0.5683], ["Pd", "4c", 0.2587, 0.25, 0.8791]], "relaxed_in": "r²SCAN", "starting_structure": "a calculated one from the Alexandria database"}, "values": {"unscreened_plasma_energy_of_free_electrons_eV": 3.09, "polarisation_of_plasmon_and_onset": "none, as they are those of the mean ε", "lowest_plasmon_eV": 9.15, "interband_onset_eV": null, "reflectance_percent": {"450 nm": 39, "550 nm": 56, "633 nm": 67, "650 nm": 68}, "permittivity_at_633_nm": {"ε1": -8.4, "ε2": 7.8}, "interband_ε2": {"0.5 eV": 49, "0.75 eV": 34, "1 eV": 40, "1.25 eV": 32, "1.5 eV": 18, "2 eV": 7.3, "3 eV": 5.7, "5 eV": 4.4}, "plasmonic_quality_−ε1/ε2_at_633_nm": 1.1, "colour_CIELAB": {"L*": 80, "a*": -1, "b*": 16, "C*": 16}, "sunlight_absorbed_by_an_opaque_piece_percent": 38, "daylight_through_a_10_nm_film_percent": 48, "width_of_hyperbolic_range_eV": 0.0, "absorption_of_a_small_sphere_in_water_um2_per_um3": {"400 to 700 nm": 38, "700 to 1350 nm": 5.2}, "mean_interband_ε2_from_800_to_2500_nm": 34}, "ground_state": {"method": "r²SCAN", "program": "dft", "energy_above_hull_meV_per_atom": 28, "magnetic_order": "none"}, "notes_on_the_results": {"notes": ["The mean ε₁ first rises through zero at 0.81 eV, but with an ε₂ of 36 that is too damped to count as a plasmon. The lowest zero that is sharp, or has little loss, is the plasmon at 9.15 eV.", "The mean ε₂ of the transitions between bands is already over 1 at 0.3 eV, the lowest energy that is looked at, so no onset is given. A clear window, in which it stays under 1 just above the plasmon, is looked for only where the plasmon lies under 5 eV.", "At 633 nm, depending on the polarisation, it reflects 68% along a, 68% along b and 64% along c, a contrast of 4 points.", "Between 0.5 and 5 eV, a small sphere of it in water absorbs with its most prominent peak at 2.64 eV, where its cross-section for each volume is 59 μm² per μm³ and ε is −2.5 + 4.2i for the polarisation that absorbs most. By 5 eV that cross-section has risen further, to 97. The sphere's plasmon needs ε₁ near −3.5 and a small ε₂.", "From 0.72 eV to 1.06 eV, ε₁ is negative for one polarisation and positive for another, and that is the widest of several such stretches. But to count as hyperbolic it has to be larger in size than ε₂ in both, and no such range is 0.05 eV wide. Within that stretch it comes nearest at 0.80 eV, where ε is −6.0 + 37i along a, 5.8 + 35i along b and −1.5 + 35i along c.", "The remaining notes are on the crystal's structure and ground state.", "Learned potentials relaxed some other structures of this formula and put them higher, and DFT didn't calculate them, so one may still be lower."]}, "run_times": {"this_property": ["r²SCAN single point with independent-particle optics (12 atoms, 200 k-points, 100-point k-mesh for the optics, 227 bands, k·p interpolation between the k-points): 3.9 min on 4 vCPUs (Intel Xeon)."]}}